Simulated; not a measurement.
{"formula": "Ho4IrIn", "space_group": "F-43m", "property": "optical response and colour of a metal", "method": {"name": "r²SCAN", "program": "our DFT code", "known_error": "In our tests on 21 metals, its reflectance near 633 nm missed the measured one by 4 percentage points in the median, but by 19 to 28 in copper, TiN and AuAl₂, and in an earlier test by 38 in VN."}, "notes": ["The spectrum is that of independent particles, without local fields or spin–orbit coupling. The free electrons' damping isn't calculated, but taken as 0.1 eV. The transitions between bands are smeared by 0.1 eV, and their lifetimes, which would smooth peaks and dips, are left out.", "A reflectance is a flat surface's at normal incidence, and the colour is that of its mirror reflection in daylight. They and ε are means over polarisations. The film is free-standing and has that mean ε, and the sunlight is AM1.5G. The sphere is far smaller than the wavelength, and a value for a range is a mean over photon energy. The dip is the lowest clear local minimum from 390 to 750 nm, and its place is only rough.", "The 4f electrons of Ho are held in the core, so every transition from or to them is missing.", "The lowest plasmon is taken as the first energy at which ε₁ rises through zero with an ε₂ under 2, or under 5 if that zero is sharp. The strongest peak of energy loss can lie far higher. Over 8 eV ε₁ often grazes zero, so the plasmon can be many eV wide, and another zero could have counted. Its energy hasn't been tested against measurement.", "The remaining notes are on the crystal's structure and ground state.", "Ho is calculated as trivalent, with its 4f electrons held in the core, so their moment and levels are left out. Its PAW file is pslibrary's, regenerated with an added f projector that was set by agreement with VASP.", "The ground state's values with spin–orbit coupling are our DFT code's without it, plus the changes that VASP finds in r²SCAN, since our DFT code can't add it with our PAW files that hold 4f electrons in the core."], "values": {"unscreened_plasma_energy_of_free_electrons_eV": 1.25, "lowest_plasmon_eV": 13.04, "interband_onset_eV": null, "reflectance_percent": {"450 nm": 54, "550 nm": 47, "633 nm": 45, "650 nm": 47}, "permittivity_at_633_nm": {"ε1": 1.9, "ε2": 14}, "dip_in_reflectance": {"wavelength_nm": 610, "reflectance_percent": 44}, "interband_ε2": {"0.5 eV": 82, "0.75 eV": 48, "1 eV": 40, "1.25 eV": 31, "1.5 eV": 24, "2 eV": 14, "3 eV": 15, "5 eV": 8.7}, "colour_CIELAB": {"L*": 74, "a*": 0, "b*": -7, "C*": 7}, "sunlight_absorbed_by_an_opaque_piece_percent": 44, "daylight_through_a_10_nm_film_percent": 27, "absorption_of_a_small_sphere_in_water_um2_per_um3": {"400 to 700 nm": 15, "700 to 1350 nm": 5.6}, "mean_interband_ε2_from_800_to_2500_nm": 42}, "structure": {"cell": {"a": 13.529}, "sites": [["Ho", "16e", 0.0987, 0.0987, 0.0987], ["Ho", "24f", 0.3096, 0, 0], ["Ho", "24g", 0.5588, 0.25, 0.25], ["Ir", "16e", 0.891, 0.891, 0.891], ["In", "16e", 0.333, 0.333, 0.333]], "relaxed_in": "r²SCAN", "starting_structure": "a calculated one from the Materials Project"}, "ground_state": {"method": "r²SCAN", "program": "our DFT code", "energy_above_hull_meV_per_atom": 2, "magnetic_order_without_4f_moments": "none"}, "notes_on_the_results": {"notes": ["The mean ε₁ first rises through zero at 0.80 eV, but with an ε₂ of 43 that is too damped to count as a plasmon. The lowest zero that is sharp, or has little loss, is the plasmon at 13.04 eV.", "Up to 8 eV, the mean ε₂ of the transitions between bands has a local peak of 20 at 2.6 eV. It is already over 1 at 0.3 eV, the lowest energy that is looked at, so no onset is given. A clear window, in which it stays under 1 just above the plasmon, is looked for only where the plasmon lies under 5 eV.", "Between 0.5 and 5 eV, a small sphere of it in water absorbs with its most prominent peak at 1.91 eV, where its cross-section for each volume is 14 μm² per μm³ and ε is 0.61 + 14i. By 5 eV that cross-section has risen further, to 62. The sphere's plasmon needs ε₁ near −3.5 and a small ε₂."]}, "run_times": {"this_property": ["Our DFT code, r²SCAN single point with independent-particle optics (24 atoms, 5×5×5 k-mesh, 419 bands, k·p interpolation between the k-points): 4.6 min on 4 vCPUs (AMD EPYC)."]}}